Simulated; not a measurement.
{"formula": "MnPaBr6", "space_group": "R-3", "property": "Bader charges", "method": {"name": "r²SCAN+U+rVV10 (U = 1.7 eV on Mn), with Bader's analysis of the density", "program": "our DFT code", "known_error": "In our tests on over 100 crystals, our DFT code's and VASP's mean charges of an element differed by 0.01 e in the median, and by about 0.3 e at most, in perchlorates, where our DFT code's match a calculation with all the electrons."}, "notes": ["A Bader charge is not an oxidation state: in a salt it's usually smaller, and in an alloy it also counts how the atoms share the space.", "Our own script averages the atoms' charges, and gives any maximum of the density on a bond between two like atoms of a non-metal or metalloid to those atoms.", "The values leave out spin–orbit coupling.", "The remaining notes are on the crystal's structure and ground state.", "Few compounds of Pa have been made, so a missing competing phase is likelier than usual.", "A partly filled 5f shell has several states in r²SCAN, and a calculation can end in one that is up to 0.1 eV per atom above the lowest, with another gap and another ranking of the magnetic orders.", "r²SCAN puts the filled 5f levels of protactinium too high and the empty ones too low, so the real gap may be much wider than r²SCAN's, as it was by 1.5 to 2 eV in our tests of three dioxides.", "With spin–orbit coupling a gap in r²SCAN+U+rVV10 is usually too narrow, so it needn't be nearer the real one than the gap without.", "r²SCAN+U+rVV10 can choose the wrong magnetic order, or give one to a crystal that really has none."], "caution": "The crystal's structure or ground state is in some doubt; see the notes after the results.", "structure": {"cell": {"a": 6.743, "c": 18.872}, "sites": [["Mn", "3a", 0, 0, 0], ["Pa", "3b", 0, 0, 0.5], ["Br", "18f", 0.0082, 0.3358, 0.7477]], "relaxed_in": "r²SCAN+U+rVV10 (U = 1.7 eV on Mn)", "starting_structure": "a calculated one from the Alexandria database"}, "values": {"mean_charges_e": {"Mn": 1.38, "Pa": 2.33, "Br": -0.62}, "mean_basin_volumes_Å3": {"Mn": 12.3, "Pa": 20.9, "Br": 35.7}}, "ground_state": {"method": "r²SCAN+U+rVV10", "program": "our DFT code", "energy_above_hull_meV_per_atom": 36, "magnetic_order": "ferromagnetic"}, "notes_on_the_results": {"notes": ["The remaining notes are on the crystal's structure and ground state.", "The ground state's moments on protactinium are the spins alone, without the orbital moments that spin–orbit coupling brings. The real moments on protactinium, and their order, may be quite different, or they may vanish."]}, "run_times": {"this_property": ["Our DFT code, r²SCAN+U+rVV10 single point with Bader charges (8 atoms, 200 k-points, spin-polarised): 24 s on 16 vCPUs (Intel Xeon)."]}}